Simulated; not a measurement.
{"formula": "Pt2Ge", "space_group": "P-62m", "property": "an error bar on a formation energy", "method": {"name": "BEEF-vdW's ensemble, starting from the crystal as relaxed in r²SCAN", "program": "VASP 6.6.1", "settings": {"compare": "elements"}, "run_in": "BEEF-vdW", "as_run": ["Energies in BEEF-vdW, by VASP. Each spread is one standard deviation over its ensemble of functionals, with the structures and densities held.", "The crystal was relaxed again in BEEF-vdW, without spin, as its ground state had no moments, and its volume grew by 4.0%."], "by_quantity": ["formation energy: BEEF-vdW, with its ensemble's spread"], "in_general": "The crystal, its elements and competing phases are relaxed in BEEF-vdW, which has an ensemble of variants (Wellendorff et al., 2012). All variants are GGAs with the same dispersion, so their spread misses shared errors. Of our 124 nonmagnetic compounds, 65% had a measured enthalpy within one spread. BEEF-vdW's formation enthalpies averaged 0.18 eV per atom too shallow for insulators, 0.12 for carbides, nitrides and borides, and about right for intermetallics. VASP gives the energies, their parts, forces and stresses, and ASE makes the ensemble's members from the parts. Our own scripts step the structures to their minima, take differences between phases, and work out the members' spread and shares."}, "notes": ["Energies in BEEF-vdW, by VASP. Each spread is one standard deviation over its ensemble of functionals, with the structures and densities held.", "It wasn't set against any competing phase."], "structure": {"cell": {"a": 6.724, "c": 3.558}, "sites": [["Pt", "3f", 0.3782, 0, 0], ["Pt", "3g", 0.7171, 0, 0.5], ["Ge", "1a", 0, 0, 0], ["Ge", "2d", "1/3", "2/3", 0.5]], "relaxed_in": "r²SCAN", "starting_structure": "a calculated one from the Materials Project"}, "values": {"formation_energy_in_BEEF-vdW_in_eV_per_atom": -0.336, "spread_of_the_formation_energy_over_BEEF-vdW's_ensemble_in_eV_per_atom": 0.092}, "notes_on_the_results": {"notes": ["The crystal was relaxed again in BEEF-vdW, without spin, as its ground state had no moments, and its volume grew by 4.0%.", "Formation energy: −0.336 eV per atom, with a spread of 0.092, from fcc Pt (space group Fm-3m, ferromagnetic in BEEF-vdW, unlike the real metal) and Ge (space group Fd-3m)."], "on_the_method": {"uncertainty_of_the_calculation": {"formation energy": "0.09 eV per atom"}}}, "run_times": {"this_calculation": ["VASP, BEEF-vdW single point, 2 runs (9 atoms): 28 s (45 k-points, light settings) and 2.0 min (396 k-points) on 16 vCPUs (AMD EPYC).", "The learned potential PET-OMat, finite-difference Hessian to precondition DFT's relaxation (9 atoms): 13 s on 4 vCPUs (AMD EPYC).", "VASP, BEEF-vdW relaxation (9 atoms, 225 k-points, 4 steps): 3.0 min on 16 vCPUs (Intel Xeon).", "VASP, BEEF-vdW single point with its error ensemble, 3 runs: from 20 s (2 atoms, 13×13×13 k-mesh) to 58 s (9 atoms, 396 k-points) on 16 vCPUs, summing to 1.8 min.", "Together these used 2.0 vCPU-hours."]}}